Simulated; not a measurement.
{"property": "capture of carriers at a defect's level", "host": "wurtzite AlN", "formula": "AlN", "space_group": "P6_3mc", "defect": "a vacancy of N", "symbol": "v_N", "level": "(+3/+2)", "series": ["Capture at the levels of v_N in wurtzite AlN", "Capture at the (+3/+2) level of v_N in wurtzite AlN, alone and with a neighbouring defect", "Capture at the (+3/+2) level of defects on a site of N in wurtzite AlN", "Capture at the (+3/+2) level of a vacancy on an anion's site, in several hosts"], "method": "Every value is calculated by DFT, and not measured, in our plane-wave PAW DFT code. Each is under its method's name: the screened hybrid HSE06; DD-r²SCAN, which is r²SCAN with a share of 1/ε∞ = 0.236 of unscreened exact exchange; the middle-range hybrid HISS; or plain r²SCAN, whose gap is too narrow. The cell has 160 sites, on r²SCAN's lattice, with one mean-value k-point and smooth cutoffs centred on 480 eV (HSE06 and HISS) and 510 eV (DD-r²SCAN and r²SCAN). Each charge's start came from a search of many sites, shapes and spins in r²SCAN and HSE06, on an earlier build. HSE06 relaxed those starts. To find two states that a downhill path joins, one charge's structure is then given the other charge and relaxed. Each method relaxed both states at those spins, and followed each along the line through the minima, with closed shells kept unpolarised. Lower electronic states were searched for at both minima's structures, and not at the other points. The points take a looser SCF tolerance than the default, which moved a test's energy by under 0.2 meV. Where the carrier leaves its orbital on the defect, the difference of the two curves is extended as a straight line. Levels have Kumagai and Oba's correction (Phys. Rev. B 89, 195205), and count from that method's own band edges. The ions beyond the cell are added, as a second vibration that a point charge displaces, to the relaxation energies, Huang–Rhys factors, light, barriers and cross-sections. Cross-sections follow Alkauskas, Yan and Van de Walle (Phys. Rev. B 90, 075202), on each method's anharmonic curves. All take HSE06's electron–phonon coupling with the bands within 26 meV of the edge, uncorrected for the cell's charge, and a point charge's Sommerfeld factor at HSE06's harmonic mean mass. That analysis is by our own code. There is no spin–orbit coupling, dispersion term, vibrational entropy or narrowing of the gap by vibrations.", "lab_check": {"result": "This kind missed most of the marks that were set before it was compared with measurements. Only its levels passed. The figures are HSE06's, mostly for Si, Ge and GaN, and no gate oxide or silicon nitride was checked.", "levels": "Passed in HSE06 and DD-r²SCAN, and missed in the other two. 55 of 57 were found, and missed by 0.13 eV on average (10% of the gap), and by up to 0.67. DD-r²SCAN's missed by 0.13, HISS's by 0.18 and r²SCAN's by 0.28. Differences within a host missed by 0.14 eV, which is 90% of their mean size, though those over 0.2 eV had the right sign in 93% of pairs. The only three in oxides (Ga₂O₃ and ZnO) were all about 0.4 eV too shallow (34 to 71% of their depth). HSE06's gaps of GaN and AlN are 8% too narrow, and the other hybrids' 5 to 16% too wide. Oxides' gaps may be further off.", "relaxation_energies": "Missed. 20 were too large by 0.17 eV on average (53% of the measured mean), as an offset and not a factor, and the other hybrids' were larger still. In GaN about 0.07 eV of that comes from how the measured ones are defined. Changes within a host were good to 28%, and those over 0.1 eV had the right sign in 96% of pairs. Ten phonon energies were 37% too low, largely as they leave out the ions beyond the cell.", "light": "Missed. All 16 energies were too low, by 0.45 eV on average (17%; DD-r²SCAN's missed by 12% and HISS's by 11%) and by up to 1.3 in ZnO, though changes over 0.2 eV within a host all had the right sign. Ten widths in GaN were within 11% on average, but their order was unreliable.", "cross_sections": "Missed badly. 30 of 44 got a value. The 16 that release under three times their relaxation energy were off by a median factor of 10, and by up to 10⁵. The other 14 were off by a median factor of about 6,000, and by up to 10¹⁰ or more, nearly all too low, as were all 7 at attractive centres.", "barriers": "Missed. The cross-sections' own had a value for only 11, which missed by 0.02 eV on average, or as much as their size. Of the 16 classical barriers on the curves, 8 were under 0.1 eV, and the rest were 0.12 to 2.3 eV. So a high barrier or a small cross-section here doesn't show that the real capture is slow."}, "known_error": "A random sample, of 69 levels of 25 defects, was repeated in HSE06 in a cell about twice as large, at one k-point. In gaps over 2 eV the levels moved by 0.3% of the gap on average, the relaxation energies by 1.5% of their mean and the barriers by 5% of theirs. In narrower gaps those were 1.3%, 7% and 27%, the last mostly in a few cases. Cross-sections typically moved under twofold, but at worst by over 10⁵ (in Ge). By the later, fuller set of those repeats, about one in nine distances between the minima, and one in seven Huang–Rhys factors, moved by 10% or more. Searching 26 crossings in all coordinates changed their barriers by about 20% of their mean, and lowered 5 by over 0.1 eV. In a small cell, VASP's HSE06 repeated 172 sums of the two relaxation energies to 0.3% of their mean in the wider gaps, and to 0.5% in the narrower. In one more it ended in another electronic state, and was 55% higher. A barrier that rests on an extended curve is rough. Searching 61 defects again, with three times the random moves, found a lower state at 7 of their 183 stable charges (4%).", "definitions": "Q is the mass-weighted distance along the straight line from the higher charge's minimum (x = 0) to the lower's (x = 1). A charge's relaxation energy is its energy at the other's structure above its own minimum. Its phonon energy is from the cell's curvature along Q about that minimum, and its Huang–Rhys factor counts the phonons in its relaxation. A barrier on the curves is the least classical energy at which the two states meet, with the carrier at its band's edge. Tunnelling or a crossing off the line can make a real activation energy far lower, and a repulsive centre's field adds to it. Marcus's is (released − λ)²/4λ, for the mean relaxation energy λ, where the two are within twofold. A capture is inverted if it releases more than the final charge's relaxation energy. Light's energies are vertical ones, between the level and that band's edge. They're given where they lie in the gap and both charges keep the carrier on the defect, and don't show that it glows. A width is at half height, for a Gaussian. It takes one vibration along the line for all those in the cell, and so is narrower than they would give wherever soft and stiff ones both take part. A cross-section is for direct capture by many phonons alone, into one final structure, and is the coefficient over √(3kT/m), with the density-of-states mass. It leaves out capture through excited or hydrogen-like states, other vibrations, Auger capture and light, so a real one can be far larger. The carrier is taken to be in its band, though many oxides trap holes by themselves. A host's atom between the sites, with an empty site beside it, has sometimes just swung aside by about 1 Å, with its bonds whole. A small v is a vacancy.", "band_gap_eV": {"HSE06": 5.59, "DD-r²SCAN": 6.65, "HISS": 6.62, "r²SCAN": 4.91}, "level_above_valence_band_eV": {"HSE06": 0.83, "DD-r²SCAN": 1.29, "HISS": 1.33, "r²SCAN": 0.19}, "distance_between_the_minima_u½Å": {"HSE06": 2.5, "DD-r²SCAN": 2.41, "HISS": 2.43, "r²SCAN": 2.46}, "longest_move_of_an_atom_Å": {"HSE06": 0.24, "DD-r²SCAN": 0.24, "HISS": 0.24, "r²SCAN": 0.23}, "part_of_each_relaxation_energy_from_ions_beyond_the_cell_eV": 0.2, "states": [{"charge": 3, "net_spin_μB": 0, "structure_in_HSE06": "A 4-fold site of N is empty. Of the host's other atoms, these have drawn together: Al–N from 3.08 to 2.19 Å.", "relaxation_energy_eV": {"HSE06": 1.1, "DD-r²SCAN": 1.16, "HISS": 1.22, "r²SCAN": 1.01}, "phonon_energy_meV": {"HSE06": 35, "DD-r²SCAN": 37, "HISS": 38, "r²SCAN": 35}, "Huang_Rhys_factor": {"HSE06": 28.0, "DD-r²SCAN": 28.0, "HISS": 29.0, "r²SCAN": 25.0}}, {"charge": 2, "net_spin_μB": 1, "structure_in_HSE06": "A 4-fold site of N is empty.", "relaxation_energy_eV": {"HSE06": 1.24, "DD-r²SCAN": 1.27, "HISS": 1.31, "r²SCAN": 1.19}, "phonon_energy_meV": {"HSE06": 39, "DD-r²SCAN": 41, "HISS": 41, "r²SCAN": 38}, "Huang_Rhys_factor": {"HSE06": 29.0, "DD-r²SCAN": 28.0, "HISS": 29.0, "r²SCAN": 27.0}}], "electron_capture": {"reaction": "v_N(+3) + e⁻ → v_N(+2)", "centre": "attractive", "energy_released_eV": {"HSE06": 4.76, "DD-r²SCAN": 5.36, "HISS": 5.28, "r²SCAN": 4.72}, "barrier_rests_on_an_extended_curve_in": "HSE06, DD-r²SCAN, HISS and r²SCAN", "barrier_on_the_curves_eV": {"HSE06": "over 2.5", "DD-r²SCAN": "over 2.5", "HISS": "over 2.5", "r²SCAN": "over 2.5"}, "Marcus's_barrier_eV": {"HSE06": "over 2.5", "DD-r²SCAN": "over 2.5", "HISS": "over 2.5", "r²SCAN": "over 2.5"}, "emitted_light_eV": {"HSE06": 3.52, "DD-r²SCAN": 4.09, "HISS": 3.97, "r²SCAN": 3.53}, "its_width_at_0_K_eV": {"HSE06": 0.58, "DD-r²SCAN": 0.59, "HISS": 0.6, "r²SCAN": 0.57}, "absorbed_light_that_frees_the_carrier_eV": {"DD-r²SCAN": 6.52, "HISS": 6.51}, "doubts_on_the_cross_section": "In HSE06 the capture releases over three times its relaxation energy, where one vibration gives far too little, and other routes usually take over. An attractive centre often captures much faster through its hydrogen-like states.", "direct_multiphonon_cross_section_at_300_K_cm²": {"HSE06": "under 1e-24", "DD-r²SCAN": "under 1e-24", "HISS": "under 1e-24", "r²SCAN": "under 1e-24"}, "in_HSE06": {"coupling_eV_per_u½Å": 0.092, "coupling_taken_at": "v_N(+2)", "Sommerfeld_factor_at_300_K": 33.0}}, "hole_capture": {"reaction": "v_N(+2) + h⁺ → v_N(+3)", "centre": "repulsive", "energy_released_eV": {"HSE06": 0.83, "DD-r²SCAN": 1.29, "HISS": 1.33, "r²SCAN": 0.19}, "barrier_on_the_curves_eV": {"HSE06": 0.02, "DD-r²SCAN": 0.0, "HISS": 0.0}, "Marcus's_barrier_eV": {"HSE06": 0.02, "DD-r²SCAN": 0.0, "HISS": 0.0, "r²SCAN": 0.19}, "emitted_light_eV": {"DD-r²SCAN": 0.13, "HISS": 0.11}, "absorbed_light_that_frees_the_carrier_eV": {"HSE06": 2.07, "DD-r²SCAN": 2.56, "HISS": 2.64, "r²SCAN": 1.38}, "doubts_on_the_cross_section": "A point charge overstates the repulsion of so heavy or weakly screened a carrier.", "direct_multiphonon_cross_section_at_300_K_cm²": {"HSE06": 8.3e-23, "DD-r²SCAN": 1.4e-22, "HISS": 1.4e-22, "r²SCAN": "under 1e-24"}, "its_range_among_the_hybrids_in_decades": 0.2, "in_HSE06": {"coupling_eV_per_u½Å": 0.0016, "coupling_taken_at": "v_N(+3)", "Sommerfeld_factor_at_300_K": 4.3e-06, "coefficient_at_300_K_cm³_per_s": 7.7e-16, "cross_section_cm²": {"150 K": 2e-24, "450 K": 4.5e-22}, "its_activation_energy_near_300_K_eV": 0.12}}, "agreement_between_methods": {"the_level_lies": {"in the gap's lower half": "HSE06, DD-r²SCAN, HISS and r²SCAN"}, "the_lower_barrier_on_the_curves_is": {"the hole's": "HSE06, DD-r²SCAN, HISS and r²SCAN"}, "the_electron's_capture_is": {"inverted": "HSE06, DD-r²SCAN, HISS and r²SCAN"}, "the_hole's_capture_is": {"not inverted": "HSE06 and r²SCAN", "inverted": "DD-r²SCAN and HISS"}, "range_of_λ_among_the_hybrids_as_percent_of_its_mean": 8}, "atoms_in_HSE06": {"orbital_that_takes_the_carrier": "By Löwdin's projections at x = 0.5 and one k-point, which can make like atoms differ, it has 18% on Al1 (mostly p), 17% on Al2 (mostly p), 17% on Al3 (mostly p) and 6% on Al4 (mostly p), and 4% on the half of the atoms that is furthest from the defect.", "bonds_and_near_distances_that_change_most_Å_from_+3_to_+2": ["Al2–Al3 3.836 → 3.444", "Al1–Al3 3.832 → 3.441", "Al1–Al2 3.824 → 3.439", "Al4–N2 2.191 → 2.459", "Al5–Al4 2.633 → 2.748", "Al6–Al4 2.633 → 2.747", "Al7–Al4 2.635 → 2.749", "Al8–N2 2.023 → 1.977", "N1–Al1 1.801 → 1.832"], "shortest_distances_between_a_vacancy's_neighbours_Å": ["Al–Al 3.82 → 3.44 (3.11 in the perfect crystal)", "Al–Al 3.83 → 3.44 (3.11 in the perfect crystal)", "Al–Al 3.84 → 3.44 (3.11 in the perfect crystal)", "Al–Al 4.01 → 3.66 (3.07 in the perfect crystal)", "Al–Al 4.02 → 3.66 (3.07 in the perfect crystal)", "Al–Al 4.02 → 3.66 (3.07 in the perfect crystal)"], "columns": "atom | place at x = 0, in Å from the defect's middle | move to x = 1, in Å | moments at x = 0 and 1, in μB", "nearest_atoms": ["Al1 | 1.91 1.11 0.72 | -0.19 -0.11 -0.07 | 0.00 0.17", "Al2 | -1.91 1.11 0.72 | 0.19 -0.12 -0.07 | 0.00 0.17", "Al3 | 0.00 -2.21 0.72 | 0.00 0.23 -0.07 | 0.00 0.17", "Al4 | 0.00 0.00 -2.63 | 0.00 0.00 0.21 | 0.00 0.07", "N1 | 1.55 2.71 -0.01 | -0.01 -0.02 0.01 | 0.00 0.02", "N2 | 0.00 0.00 -4.82 | 0.00 0.00 -0.06 | 0.00 0.00", "Al5 | -1.64 0.95 -4.46 | 0.03 -0.02 0.01 | 0.00 0.00", "Al6 | 1.64 0.95 -4.46 | -0.03 -0.02 0.01 | 0.00 0.00", "Al7 | 0.00 -1.90 -4.46 | 0.00 0.04 0.01 | 0.00 0.00", "Al8 | 0.00 0.00 -6.84 | 0.00 0.00 -0.01 | 0.00 0.00"]}, "curves_in_HSE06": {"columns": "x | Q in u½Å | the cell's energy in eV above its own minimum, of v_N(+3) | of v_N(+2). Brackets mark a point that the curve leaves out, as one charge's electrons are changing their state there or before it, and a dash one that wasn't obtained.", "points": ["-1.61 | -4.04 | 2.634 | (6.147)", "-1.21 | -3.03 | 1.418 | 4.692", "-0.80 | -2.01 | 0.608 | 3.196", "-0.39 | -0.98 | 0.142 | 1.958", "0.00 | 0.00 | 0.000 | 1.042", "0.25 | 0.63 | 0.057 | 0.599", "0.50 | 1.25 | 0.228 | 0.272", "0.75 | 1.88 | 0.511 | 0.069", "1.00 | 2.50 | 0.903 | 0.000", "1.36 | 3.40 | 1.641 | 0.148", "1.72 | 4.29 | (2.542) | 0.607", "2.08 | 5.21 | (3.430) | 1.397", "2.47 | 6.19 | – | 2.338"]}, "host_crystal": {"primitive_cell_Å": ["3.1071 0.0000 0.0000", "-1.5536 2.6908 0.0000", "0.0000 0.0000 4.9789"], "supercell_matrix": [[-4, 0, 0], [1, -2, 2], [2, 5, 0]], "nearest_image_Å": 12.4, "means_over_directions_in_r²SCAN": {"optical_permittivity": 4.24, "static_permittivity": 8.23, "mean_longitudinal_optical_phonon_meV": 113}, "masses_of_one_band_and_valley_in_HSE06": {"electron": {"density_of_states": 0.3, "harmonic_mean": 0.3}, "hole": {"density_of_states": 1.6, "harmonic_mean": 0.64}}}, "run_times": ["HSE06 relaxation and search for lower electronic states in our DFT code, 3 runs (159 atoms): 19 to 26 s each on one H200.", "HSE06 in our DFT code: both charges' relaxations, the points of both curves, and the searches for lower electronic states (159 atoms): 129 s on one H200.", "HSE06 relaxation of the perfect supercell, and band edges in the primitive cell, in our DFT code (160 atoms): 16 s on one H200.", "HSE06 electron–phonon couplings with the band edges in our DFT code (159 atoms): 83 s on one H200.", "DD-r²SCAN in our DFT code: both charges' relaxations, the points of both curves, and the searches for lower electronic states (159 atoms): 125 s on one H200.", "DD-r²SCAN relaxation of the perfect supercell, and band edges in the primitive cell, in our DFT code (160 atoms): 17 s on one H200.", "HISS in our DFT code: both charges' relaxations, the points of both curves, and the searches for lower electronic states (159 atoms): 183 s on one H200.", "HISS relaxation of the perfect supercell, and band edges in the primitive cell, in our DFT code (160 atoms): 34 s on one H200.", "r²SCAN in our DFT code: both charges' relaxations, the points of both curves, and the searches for lower electronic states (159 atoms): 351 s on 32 vCPUs (AMD EPYC).", "r²SCAN relaxation of the perfect supercell, and band edges in the primitive cell, in our DFT code (160 atoms): 12 s on one H200."]}